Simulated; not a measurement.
{"material": "amorphous Ge₃₁Sb₁₈Te₃₄Se₁₇", "family": "selector and phase-change alloys", "design": {"base": "Te", "second": "Sb", "second_percent": 18, "third": "Se", "third_percent": 17, "fourth": "Ge", "fourth_percent": 31}, "nominal_atomic_percent": {"Ge": 31.0, "Sb": 18.0, "Se": 17.0, "Te": 34.0}, "method": "One cell of this glass, which learned potentials quenched from the melt and DFT then relaxed. One cell's values scatter about the glass's. The melts were cooled under a load, which was chosen to bring six trial glasses near their measured densities. So fast a quench leaves more disorder than a real glass has, and the composition may really crystallise or unmix. VASP then calculated the cells in r²SCAN+rVV10 at one k-point, without spin. A cell counts as relaxed if no force is over 0.15 eV/Å. A learned potential proposes how the ions follow a strain or a field, and directions in which it slides are pinned. That can leave one cell's modulus a fifth too high. The moduli are Voigt's averages, an upper bound. Neighbours are counted within 0.4 Å of the sum of their covalent radii but not across four-membered rings, and their means are over the atoms. The mean bond length averages each kind of bond's median. The formation energy is from the elements' crystals and molecules, whose runs had their own cutoff and k-meshes, with no correction. The electrons' responses are plain r²SCAN's. The spectrum is of independent electrons on a finer mesh, with the empty bands raised by HSE06's shift. Tauc's line is fitted where α is 100,000 to 400,000 per cm. The index is at 1550 nm, from that spectrum alone. The index leaves out the defects' absorption, below the Tauc gap or under 0.25 eV in r²SCAN. A nearly gapless cell's index can be a fifth from the others'.", "check_against_measurements": {"summary": "Against measurements on chalcogenide films and glasses, this method's mean error, and its root-mean-square error in a change, were: density 3% low and 4% (32 cases, and 1 with no value); Young's modulus 14% low and 20% (32 cases); index 7% high and 11% (18 cases); dielectric constant κ 4% high and 24% (8 cases, and 2 with no value); Tauc gap 22% low and 29% (27 cases). Over amorphous materials of all sorts, they were 1% high and 2% for 50 bond lengths, and 1% high and 13% for 53 coordination numbers. Between like materials the Tauc gap did no better than predicting no change. There were too few cases to judge dielectric constant κ. No formation energy or thermal conductivity was compared.", "properties": {"density": {"bar": "met", "least_change_taken_as_resolved": "10%"}, "Young's modulus": {"bar": "missed, with an error in a change of 20%, against a bar of 13% and 44% for predicting no change", "least_change_taken_as_resolved": "22%"}, "refractive index": {"bar": "missed, with an error in a change of 11%, against a bar of 3.5% and 22% for predicting no change", "least_change_taken_as_resolved": "13%"}, "mean bond length": {"bar": "missed, with an error in a change of 2.7% among films, against a bar of 2% and 22% for predicting no change", "least_change_taken_as_resolved": "4%"}, "mean coordination number": {"bar": "missed, with an error in a change of 13% (15% among films), against a bar of 10% and 69% for predicting no change", "least_change_taken_as_resolved": "17%"}}, "failed": {"Tauc gap, between like materials": "an error in a change of 29%, against a bar of 9% and 24% for predicting no change"}}, "atoms_in_the_cell": {"Ge": 31, "Sb": 18, "Se": 17, "Te": 34}, "density_g_per_cm3": 5.584, "youngs_modulus_gpa": 28.287, "mean_coordination": 2.92, "mean_bond_length_angstrom": 2.744, "formation_energy_ev_per_atom": -0.012, "bulk_modulus_gpa": 22.259, "shear_modulus_gpa": 10.979, "failures": [], "structure_from_the_learned_potential": {"cubic_cell_side_angstrom": 14.357, "positions_angstrom": {"Ge": [[9.899, 10.67, 5.473], [2.599, 10.262, 8.832], [13.539, 11.515, 10.204], [5.881, 4.019, 11.012], [9.223, 3.911, 10.018], [13.557, 9.217, 3.44], [8.17, 13.589, 6.755], [4.253, 13.384, 8.004], [1.457, 4.4, 11.785], [9.618, 3.536, 2.483], [10.758, 8.289, 2.369], [0.083, 14.002, 13.536], [7.403, 11.852, 13.102], [11.293, 9.08, 12.665], [6.509, 2.497, 7.622], [1.187, 11.647, 1.612], [4.595, 6.679, 7.367], [13.673, 13.246, 7.162], [4.406, 4.434, 0.056], [9.635, 0.845, 5.106], [7.611, 7.392, 10.608], [13.132, 3.204, 14.27], [10.531, 5.931, 14.103], [1.117, 6.943, 9.104], [10.36, 10.674, 1.577], [5.148, 11.146, 11.654], [10.471, 8.334, 4.896], [13.757, 3.041, 2.423], [3.59, 12.162, 0.689], [6.408, 8.136, 0.626], [12.114, 5.335, 5.784]], "Sb": [[13.473, 0.939, 4.155], [3.374, 9.642, 3.896], [13.276, 5.148, 11.799], [12.933, 2.333, 10.786], [1.634, 3.968, 5.576], [1.458, 1.848, 11.045], [6.342, 9.883, 7.237], [5.868, 2.504, 3.455], [7.279, 0.527, 10.876], [2.452, 8.167, 1.523], [1.775, 4.291, 2.689], [12.731, 6.724, 1.216], [0.91, 11.588, 12.306], [7.864, 0.381, 0.783], [1.944, 1.187, 5.0], [9.47, 10.938, 9.72], [3.617, 7.636, 12.001], [13.141, 5.684, 8.908]], "Se": [[14.146, 13.581, 1.524], [10.636, 11.956, 7.33], [0.125, 10.961, 8.074], [2.118, 5.368, 13.845], [4.136, 10.053, 13.801], [12.222, 4.818, 3.15], [6.543, 0.036, 2.978], [3.78, 11.285, 6.79], [10.628, 3.53, 14.291], [7.992, 3.011, 12.015], [4.603, 11.662, 2.872], [0.8, 7.24, 3.327], [11.983, 9.64, 10.32], [5.013, 9.046, 10.204], [7.148, 5.057, 9.104], [1.826, 1.216, 13.547], [12.422, 0.99, 13.339]], "Te": [[5.923, 7.815, 5.296], [11.396, 11.866, 3.66], [6.796, 12.32, 9.285], [3.15, 5.444, 10.03], [2.163, 7.907, 6.94], [10.457, 0.933, 2.564], [0.103, 3.283, 8.4], [8.608, 9.446, 12.38], [4.355, 4.279, 6.161], [11.61, 11.661, 13.783], [12.819, 8.141, 5.949], [8.971, 1.353, 8.612], [4.87, 1.702, 9.851], [5.631, 0.352, 6.09], [6.198, 6.314, 12.961], [8.904, 8.582, 8.256], [1.661, 0.279, 7.674], [3.333, 2.112, 1.885], [9.596, 13.287, 12.421], [4.724, 6.323, 2.094], [0.918, 11.197, 4.23], [10.103, 6.327, 11.511], [7.861, 11.431, 1.414], [2.956, 12.661, 10.646], [8.316, 3.119, 5.203], [7.423, 11.382, 5.031], [12.414, 13.765, 9.554], [0.889, 8.57, 11.131], [9.482, 6.068, 5.635], [14.033, 9.75, 0.472], [5.571, 14.153, 13.434], [8.727, 6.713, 1.565], [11.832, 1.863, 6.292], [7.196, 3.221, 1.027]]}}, "structure_relaxed_by_dft": {"cubic_cell_side_angstrom": 14.439, "positions_angstrom": {"Ge": [[9.82, 10.654, 5.52], [2.571, 10.275, 8.768], [13.618, 11.604, 10.246], [5.928, 4.014, 11.205], [9.195, 4.082, 9.906], [13.637, 9.053, 3.431], [8.033, 13.694, 6.899], [4.184, 13.468, 8.071], [1.45, 4.351, 11.843], [9.737, 3.516, 2.574], [10.969, 8.332, 2.293], [0.164, 14.133, 13.611], [7.518, 11.974, 13.111], [11.342, 9.115, 12.739], [6.436, 2.644, 7.638], [1.176, 11.671, 1.564], [4.578, 6.745, 7.41], [13.636, 13.449, 7.114], [4.427, 4.525, 14.41], [9.743, 0.722, 5.111], [7.479, 7.556, 10.679], [13.029, 3.243, 14.306], [10.392, 5.862, 14.19], [1.057, 7.048, 9.134], [10.421, 10.762, 1.616], [5.183, 11.075, 11.824], [10.497, 8.329, 4.86], [13.829, 3.112, 2.317], [3.573, 12.216, 0.646], [6.423, 8.086, 0.765], [12.615, 5.774, 6.165]], "Sb": [[13.557, 0.998, 4.077], [3.402, 9.711, 3.975], [13.302, 5.0, 12.022], [13.081, 2.176, 10.795], [1.697, 4.001, 5.521], [1.526, 1.742, 11.105], [6.313, 9.896, 7.283], [5.952, 2.44, 3.571], [7.417, 0.598, 10.861], [2.483, 8.172, 1.639], [1.868, 4.228, 2.616], [12.759, 6.599, 0.842], [0.92, 11.708, 12.334], [8.015, 0.449, 0.79], [1.942, 1.16, 5.012], [9.534, 11.031, 9.709], [3.557, 7.621, 12.081], [13.18, 5.703, 8.997]], "Se": [[14.26, 13.654, 1.505], [10.68, 11.921, 7.394], [0.176, 11.047, 8.153], [2.163, 5.505, 13.848], [4.171, 10.025, 13.942], [12.38, 4.983, 2.963], [6.69, 0.018, 2.982], [3.758, 11.39, 6.791], [10.542, 3.448, 14.336], [8.158, 3.008, 11.957], [4.481, 11.8, 2.89], [0.873, 7.148, 3.442], [12.025, 9.708, 10.364], [5.094, 9.045, 10.323], [6.986, 5.202, 9.237], [1.917, 1.285, 13.654], [12.523, 0.997, 13.374]], "Te": [[6.028, 7.761, 5.385], [11.427, 11.903, 3.776], [6.825, 12.419, 9.22], [3.066, 5.482, 10.037], [2.089, 7.978, 6.924], [10.604, 0.93, 2.546], [0.142, 3.337, 8.457], [8.603, 9.488, 12.543], [4.438, 4.362, 6.085], [11.72, 11.711, 13.898], [12.819, 8.523, 6.061], [9.026, 1.511, 8.58], [4.931, 1.772, 9.853], [5.6, 0.438, 6.129], [6.206, 6.337, 13.143], [8.86, 8.63, 8.378], [1.546, 0.341, 7.711], [3.477, 2.0, 1.978], [9.67, 13.418, 12.445], [4.596, 6.266, 2.184], [0.891, 11.104, 4.18], [10.087, 6.374, 11.65], [7.943, 11.663, 1.363], [3.072, 12.73, 10.804], [8.519, 3.092, 5.193], [7.361, 11.476, 5.113], [12.361, 13.804, 9.519], [0.902, 8.625, 11.207], [9.919, 6.047, 6.034], [14.046, 9.804, 0.414], [5.762, 14.257, 13.465], [8.779, 6.744, 1.701], [12.02, 1.661, 6.35], [7.283, 3.293, 1.151]]}}, "run_times": ["melt and quench on a learned NEP in LAMMPS, and an anneal on PET-MAD-S 1.6, 6 runs (100 atoms): 738 to 1,165 s each on 4 vCPUs (AMD EPYC, Intel Xeon).", "r²SCAN+rVV10 relaxation in VASP, 6 runs (100 atoms): 452 to 1,591 s each on 16 vCPUs (AMD EPYC, Intel Xeon).", "r²SCAN response to a field in VASP, with no result, 3 runs: 104 to 147 s each on 16 vCPUs (AMD EPYC).", "r²SCAN+rVV10 elastic constants in VASP, 6 runs (100 atoms): 628 to 1,527 s each on 16 vCPUs (AMD EPYC, Intel Xeon).", "HSE06 levels in VASP, 4 runs (100 atoms): 165 to 203 s each on 16 vCPUs (AMD EPYC).", "r²SCAN optical spectrum in VASP, 4 runs (100 atoms): 662 to 815 s each on 16 vCPUs (AMD EPYC).", "r²SCAN response to a field in VASP (100 atoms): 2,242 s on 16 vCPUs (AMD EPYC).", "r²SCAN+rVV10 force constants in VASP (100 atoms): 575 s on 16 vCPUs (AMD EPYC)."]}